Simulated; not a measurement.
{"formula": "K4NaNp3O12", "space_group": "Im-3m", "property": "refractive index and optical absorption", "method": {"name": "r²SCAN by independent particles, moved to HSE06's gap, without excitons, local fields, phonons or spin–orbit coupling", "program": "dft", "known_error": "We have no test on magnets, and in our tests on 54 other crystals with direct gaps over 1.2 eV, it missed the refractive index measured below the gap by 3% on average."}, "notes": ["Spin–orbit coupling, which is left out, splits a partly filled f shell, and may change the gap and this spectrum markedly.", "The onsets share the error of HSE06's gap. We have no test on such magnets, and in our tests on four magnetic dioxides of actinides HSE06 missed the measured gap by 0.3 eV on average.", "The remaining notes are on the crystal's structure and ground state.", "A partly filled 5f shell has several states in r²SCAN, and a calculation can end in one that is up to 0.1 eV per atom above the lowest, with another gap and another ranking of the magnetic orders.", "The ground state's moments on neptunium are the spins alone, without the orbital moments that spin–orbit coupling brings. The real moments on neptunium, and their order, may be quite different, or they may vanish.", "r²SCAN puts the filled 5f levels of neptunium too high and the empty ones too low, so the real gap may be much wider than r²SCAN's, as it was by 1.5 to 2 eV in our tests of three dioxides.", "With spin–orbit coupling a gap in r²SCAN is usually too narrow, so it needn't be nearer the real one than the gap without.", "r²SCAN can choose the wrong magnetic order, or give one to a crystal that really has none."], "caution": "Some of these results are doubtful; see the notes after them.", "structure": {"cell": {"a": 8.557}, "sites": [["K", "8c", 0.25, 0.25, 0.25], ["Na", "2a", 0, 0, 0], ["Np", "6b", 0, 0.5, 0.5], ["O", "12d", 0.25, 0, 0.5], ["O", "12e", 0.2814, 0, 0]], "relaxed_in": "r²SCAN", "starting_structure": "a calculated one from the Alexandria database"}, "values": {"refractive_index_at_long_wavelengths": 1.94, "electronic_permittivity": 3.77, "refractive_index_at_589_nm": 1.99, "abbe_number": 25, "onset_of_direct_absorption_at_1_per_μm_eV": 4.23, "onset_above_band_gap_eV": 1.28, "onset_of_direct_absorption_at_10_per_μm_eV": 4.53, "direct_absorption_at_589_nm_per_μm": 0, "efficiency_of_an_ideal_solar_cell_0.5_μm_thick_by_direct_absorption_percent": 0.3}, "ground_state": {"method": "r²SCAN", "program": "dft", "energy_above_hull_meV_per_atom": 0, "magnetic_order": "antiferromagnetic"}, "notes_on_the_results": {"notes": ["Every transition is moved up by 2.46 eV, which makes the least direct gap 2.96 eV, as in HSE06. That is also its band gap, to within 0.02 eV. The calculated cell is nearly 4 copies of a smaller one, whose bands it folds together, so the least direct gap here may be an indirect gap of that smaller cell.", "The transition across r²SCAN's least direct gap, at H in this cell's folded zone, is forbidden or nearly so: its Kane energy 2|p|²/m is under 0.01 eV. No transition at that point up to 3.0 eV higher has a mean Kane energy of 1 eV.", "Direct absorption that is under 1 per μm, but can still matter in a thick piece, begins at the least direct gap of 2.96 eV.", "Some polarisation reaches 1 per μm at 2.96 eV, but from 2.98 to 4.22 eV none does, and only at 4.33 eV do they all. In between, the strongest absorption falls back to 0.00 per μm, at 3.12 eV.", "Up to 10 eV, the mean ε₂, smoothed by 0.1 eV, has peaks of 2.9 at 5.0 eV, 3.9 at 7.4 eV and 3.2 at 8.8 eV.", "Sunlight (AM1.5G) offers 2.2 mA/cm² above the band gap of 2.95 eV, of which a film 500 nm thick on a mirror, with no reflection at its front, absorbs 0.1. With only the radiative loss of a perfect absorber with that gap, a film's efficiency would be 0.3%. That is as uncertain as the absorption near the edge.", "The shift exceeds the gap that it corrects, so the strength of the absorption near the edge is uncertain. Where that absorption is strong, the index is uncertain too, even at long wavelengths. In a magnet one shift for all transitions is crude, and those within an ion's own shell, which colour many such crystals, are missing. Its magnetic order, with its orbitals, has less symmetry than the given structure, and so adds to any difference between polarisations. Domains, or warmth, would average that part out. With Np, spin–orbit coupling could lower the edge by anything from almost nothing to about 1.2 eV, and no value from this spectrum is corrected for that. If p, d or f levels of Np form a band edge, spin–orbit coupling mixes them, which can brighten a weak or forbidden transition, though not one that parity forbids, and can shrink the spread between polarisations. r²SCAN misplaces the f levels of Np, so the transitions from or to them are unreliable.", "The order of its spins splits polarisations that the given structure makes alike, so the spread of the onsets is unsure, and the birefringence may owe something to that order.", "A weaker band lies below the main absorption, and the onset at 1 per μm may be either's.", "The remaining notes are on the crystal's structure and ground state.", "A distortion to a lower symmetry shifts atoms by up to 0.06 Å, which is averaged out in the structure that is given."]}, "run_times": {"this_property": ["HSE06 single point with band energies, 2 runs (20 atoms, 3×3×3 k-mesh, spin-polarised): 5.3 min (bands at 4 k-points) and 7.5 min (bands at 5 k-points) on 16 vCPUs (Intel Xeon).", "PBEsol+U single point, 2 runs (20 atoms, 2×2×2 k-mesh, spin-polarised): 20 to 25 s each on 4 vCPUs (Intel Xeon).", "PBEsol+U search for the lowest filling of the orbitals (20 atoms, 2×2×2 k-mesh, spin-polarised, light settings): 85 s on 4 vCPUs (Intel Xeon).", "r²SCAN single point with independent-particle optics, 2 runs (20 atoms, 5×5×5 k-mesh, spin-polarised): 30 s (1 k-point for the optics, 63 empty bands) and 10 min (101 empty bands, k·p interpolation between the k-points) on 16 vCPUs (Intel Xeon).", "Together these used 6.5 vCPU-hours."]}}